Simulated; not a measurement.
{"formula": "MgCu5Al7", "space_group": "Imm2", "property": "plasma frequency and Fermi velocity", "method": {"name": "r²SCAN", "program": "The DFT code and BoltzTraP2 26.3.1", "known_error": "In our tests on 28 metals, its plasma frequencies missed the measured ones by 13% in the median and were mostly too high, most of all in the magnets Fe and FeSn, at 1.7 and 2.6 times the measured."}, "notes": ["BoltzTraP2 interpolated the bands from 4508 irreducible k-points. The sums over the Fermi surface are at 300 K, without spin–orbit coupling. The plasma frequency is Drude's, unscreened. All electrons are taken to have one mean free path λ, which isn't calculated. Correlations that make electrons heavier are left out."], "structure": {"cell": {"a": 5.011, "b": 8.667, "c": 8.571}, "sites": [["Mg", "2a", 0, 0, 0], ["Cu", "2b", 0, 0.5, 0.276], ["Cu", "8e", 0.2491, 0.2537, 0.7502], ["Al", "2a", 0, 0, 0.3544], ["Al", "2a", 0, 0, 0.6607], ["Al", "2b", 0, 0.5, 0.7314], ["Al", "4d", 0, 0.2972, 0.4951], ["Al", "4d", 0, 0.3462, 0.0102]], "relaxed_in": "r²SCAN", "starting_structure": "a calculated one from the Alexandria database"}, "values": {"plasma_frequency_eV": 5.24, "rms_fermi_velocity_1e5_m_per_s": 7.68, "resistivity_times_mean_free_path_1e-16_ohm_m2": 14.6, "lowest_plasma_frequency_eV": 4.94, "highest_plasma_frequency_eV": 5.71, "resistivity_times_mean_free_path_along_best_axis_1e-16_ohm_m2": 13.0, "resistivity_times_mean_free_path_along_worst_axis_1e-16_ohm_m2": 16.2}, "ground_state": {"method": "r²SCAN", "program": "dft", "energy_above_hull_meV_per_atom": 41, "magnetic_order": "none"}, "notes_on_the_results": {"notes": ["The plasma frequency is 5.71 eV along a, 5.04 along b and 4.94 along c, with a root mean square of 5.24. On their own k-mesh, these sums have 0.26 states per eV and atom at the Fermi level.", "The resistivity times λ is 13.0 × 10⁻¹⁶ Ω m² along a, 15.0 along b and 16.2 along c, with a harmonic mean of 14.6."]}, "run_times": {"this_property": ["r²SCAN single point with band energies, 13 runs (13 atoms, 256 k-points): from 12 s (bands at 72 k-points) to 51 s (bands at 1,127 k-points) on 16 vCPUs (AMD EPYC), summing to 7.1 min.", "BoltzTraP2, band interpolation and Boltzmann transport, 4 runs (13 atoms, 5 bands): from 7 s (200 irreducible k-points) to 14 s (1,245 irreducible k-points) on 4 vCPUs (AMD EPYC), summing to 36 s.", "BoltzTraP2, band interpolation and Boltzmann transport (13 atoms, 5 bands, 4,508 irreducible k-points): 1.7 min on 32 vCPUs (AMD EPYC).", "Together these used 2.8 vCPU-hours."]}}